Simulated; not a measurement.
{"molecule": "Co(vtms)(CO)2(NO)", "what": "How dicarbonyl(nitrosyl)(vinyltrimethylsilane)cobalt ionises, takes up an electron and breaks into ions, in the gas", "formula": "C7H12CoNO3Si", "ligands": {"vtms": "vinyltrimethylsilane", "CO": "carbonyl", "NO": "nitrosyl"}, "about": "Each species is calculated as one molecule in vacuum, in its lowest form found. Molecules are chosen to fill series, and some have never been made.", "series": ["The ions of Co(CO)2(NO)L (L neutral), in the gas", "Ions by the loss of L from Co(CO)2(NO)L (L neutral), in the gas", "Ions by the loss of CO from Co(CO)2(NO)L (L neutral), in the gas", "Ions by the loss of NO from Co(CO)2(NO)L (L neutral), in the gas"], "method": {"program": "PySCF 2.15.1, with density fitting. Our own code converges most of its orbitals, by direct minimisation, moves the atoms, and does some of its sums in a faster order.", "structures": "Relaxed in ωB97X-D3(BJ) and def2-TZVP (def2-SVP on C and H past 12 atoms), with core potentials beyond Kr, and with diffuse s and p functions for an anion. Differences of its forces gave the harmonic vibrations. Hirshfeld's charges and spins rest on spherical, spin-restricted Hartree–Fock atoms in their ground configurations, with fractional fillings.", "search": "A neutral's shapes, conformers and spins were searched with the learned potential OrbMol-v2, and then with DFT. Each ion was relaxed in its likely spins, first in def2-SVP, from the neutral's structure, from forms that the potential proposed and, with up to 8 atoms, from stretched and bent ones. It's the lowest form that any start reached, even if its bonds changed. Other isomers weren't searched for, and may lie lower.", "energies": "Differences of single points on those structures, with all electrons and scalar relativity (X2C), in x2c-TZVPPall with diffuse s, p and d functions (on H, x2c-TZVPall with a diffuse s). Each electronic state is the lowest found in ωB97X-D3(BJ), and the other methods start from it. Open shells are unrestricted, and so is a singlet where that was found to lower it. The main method is ωB97M-V, whose VV10 term is added after convergence, and B2GP-PLYP is a double hybrid. Each species has the spin that is lowest in ωB97M-V, unless all three other functionals put another lower. PBE0, and r²SCAN more so, tend to spread a hole or an extra electron too widely, which makes such ions too stable. An anion counts only if it holds its electron, in ωB97M-V and at its own structure, since the energy of one that doesn't depends on the basis.", "shared_terms": "Every method's value includes the same spin–orbit shift, from two-component X2C with Boettger's screening, in a split-valence basis, with 30% exact and 70% non-collinear Slater exchange, whose spin part is scaled where a transition metal's spin would otherwise change. In tests that scaling itself lowered a state by up to 0.14 eV (2% of an ionisation energy), and which states had it isn't recorded. The shift can also miss much of a degenerate level's lowering, which matters most in small radicals of heavy metals. Adiabatic values and thresholds are for 0 K, with the same unscaled zero-point energies. Vertical ones have none. An affinity is positive where the anion lies below the neutral.", "neutrals_whose_search_was_refined_in_PBE0-D3(BJ)_in_dft": ["Co(vtms)(CO)2(NO)", "Co(CO)2(NO)", "SiMe3(vinyl)", "Co(vtms)(CO)(NO)", "CO", "NO"]}, "checks_against_measurements": ["On 24 measured vertical ionisation energies of transition metals' compounds (d⁰ and d¹⁰ halides and oxides, metallocenes and two carbonyls), ωB97M-V is off by a mean of 0.22 eV (2.3%), which passes the limit of 5% that was set beforehand, as do its trends. It had no case like this one, so this counts as unchecked.", "On 23 measured adiabatic ionisation energies of transition metals' compounds (small oxides, carbonyls, Cp compounds and three monofluorides), ωB97M-V is off by a mean of 0.22 eV (2.9%), which passes the limit of 5% that was set beforehand, as do its trends. It had no case like this one, so this counts as unchecked.", "On 36 measured adiabatic electron affinities of transition metals' compounds (mostly oxides and carbonyls, with only two halides), ωB97M-V is off by a mean of 0.20 eV (9.8%), which passes the limit of 12% that was set beforehand, as do its trends. It had no case like this one, so this counts as unchecked.", "On 14 measured vertical detachment energies (two thirds of them of metal halides' closed-shell anions), ωB97M-V is off by a mean of 0.13 eV (2.7%), but that is too few to judge. It gave no value for 1 more. Its mean signed error is -2.0%, and its largest is 0.22 eV. Its differences between related molecules are 17% off, and 5 of the 5 that are clearly not zero have the right sign. The other methods' mean errors are PBE0-D3(BJ) 11.1% on 14, r²SCAN-D4 15.0% on 14, B2GP-PLYP-D3(BJ) 5.4% on 14, CCSD(T) 1.2% on 14.", "On 16 measured thresholds of dissociative ionisation (of halomethanes, three hydrides and three carbonyls), ωB97M-V is off by a mean of 0.25 eV (2.1%), which passes the limit of 3% that was set beforehand, as do its trends. It had no case like this one, so this counts as unchecked.", "Vertical affinities and the other thresholds have no check of their own."], "check_of_the_search": "120 of these molecules, of up to 25 atoms, were drawn at random and calculated again from other starts, with twice the search. Of 63 main-group ones, 59 kept their ionisation energies and adiabatic affinity within 0.05 eV (about 0.5% of an ionisation energy), and in 1 a value changed by over 0.2 eV or only one search found the ion. Of 57 with a transition metal, 54 kept their ionisation energies and adiabatic affinity within 0.05 eV (about 0.5% of an ionisation energy), and in none a value changed by over 0.2 eV or only one search found the ion.", "check_in_a_second_code": "Psi4 1.11 repeated ωB97M-V's single points for 56 small molecules drawn at random, from its own first guess and with no search for the electronic state. Of 99 adiabatic ionisation energies and affinities, 88 agree within 0.02 eV (about 0.2% of an ionisation energy, or 1% of an affinity), and 9 differ by over 0.1 eV. In 8 of those Psi4's total energies are the higher, as they would be if it stopped in a higher state. The median difference is 0.3 meV. ", "doubts": ["Some of these results are doubtful; see the notes after them."], "ionisation": {"vertical_ionisation_energy": {"eV": {"ωB97M-V": 7.56, "PBE0-D3(BJ)": 7.68, "r²SCAN-D4": 7.97, "B2GP-PLYP-D3(BJ)": 8.47}, "agreement": "They agree on its sign, and span 0.91 eV (12% of ωB97M-V's).", "of_which_eV": {"spin–orbit": 0.0}}, "adiabatic_ionisation_energy": {"eV": {"ωB97M-V": 6.84, "PBE0-D3(BJ)": 7.12, "r²SCAN-D4": 7.76, "B2GP-PLYP-D3(BJ)": 7.02}, "agreement": "They agree on its sign, and span 0.92 eV (13% of ωB97M-V's).", "of_which_eV": {"zero-point": -0.05, "spin–orbit": 0.0}}, "the_ion's_relaxation_from_the_neutral's_structure_in_ωB97M-V_eV": -0.67, "the_orbital_that_is_emptied_in_ωB97M-V": {"percent_on": {"Co 3d": 42, "N 2p": 20, "O 2p": 18, "C 2p": 14, "beyond the free atoms' filled and partly filled shells": 5}, "rms_radius_Å": 1.8, "note": "One of the two states is a broken-symmetry singlet, which can make this orbital too local.", "without_that_electron_it_is_a": "doublet"}}, "attachment": {"vertical_electron_affinity": {"eV": {"ωB97M-V": 0.44, "PBE0-D3(BJ)": 0.58, "r²SCAN-D4": 0.64, "B2GP-PLYP-D3(BJ)": -0.36}, "agreement": "They disagree on its sign, and span 1.00 eV (227% of ωB97M-V's).", "of_which_eV": {"spin–orbit": 0.0}}, "adiabatic_electron_affinity": {"eV": {"ωB97M-V": 1.07, "PBE0-D3(BJ)": 1.17, "r²SCAN-D4": 1.24, "B2GP-PLYP-D3(BJ)": 0.97}, "agreement": "They agree on its sign, and span 0.27 eV (25% of ωB97M-V's).", "of_which_eV": {"zero-point": 0.06, "spin–orbit": 0.0}}, "anion's_vertical_detachment_energy": {"eV": {"ωB97M-V": 1.91, "PBE0-D3(BJ)": 1.94, "r²SCAN-D4": 2.0, "B2GP-PLYP-D3(BJ)": 1.8}, "agreement": "They agree on its sign, and span 0.20 eV (10% of ωB97M-V's).", "of_which_eV": {"spin–orbit": 0.0}}, "the_ion's_relaxation_from_the_neutral's_structure_in_ωB97M-V_eV": -0.57, "the_extra_electron's_orbital_in_the_relaxed_anion_in_ωB97M-V": {"percent_on": {"Co 3d": 39, "N 2p": 25, "C 2p": 16, "O 2p": 13}, "rms_radius_Å": 1.8, "note": "One of the two states is a broken-symmetry singlet, which can make this orbital too local.", "without_that_electron_it_is_a": "singlet"}}, "breaking": {"a_threshold_is": "The least energy that an electron has to bring, for two parts at rest in their lowest forms. An ion can appear later than that, since no barrier or rate of breaking is calculated, and attachment happens only at the molecule's resonances, which aren't calculated either. A negative threshold means that the step gives out energy. To break a bond into neutrals or an ion pair, an electron usually has to excite the molecule first, which can take several eV more than the energy given. Only the breaks that are listed were calculated, and another, such as one within a ligand or the loss of H2 or HX, may need less.", "breaks": [{"parts": [{"species": "Co(CO)2(NO)", "name": "dicarbonyl(nitrosyl)cobalt", "spins": {"Co(CO)2(NO)": "singlet", "Co(CO)2(NO)⁺": "doublet", "Co(CO)2(NO)⁻": "doublet"}, "in_ωB97M-V_eV": {"adiabatic ionisation energy": 7.26, "adiabatic electron affinity": 1.56}}, {"species": "SiMe3(vinyl)", "name": "vinyltrimethylsilane", "spins": {"SiMe3(vinyl)": "singlet", "SiMe3(vinyl)⁺": "doublet"}, "in_ωB97M-V_eV": {"adiabatic ionisation energy": 9.09}, "notes": ["No form of SiMe3(vinyl)⁻ was found that holds its electron and lies less than 1 eV above SiMe3(vinyl), in ωB97X-D3(BJ) and without zero-point energy."]}], "thresholds": [{"bond dissociation energy at 0 K": "Co(vtms)(CO)2(NO) → Co(CO)2(NO) + SiMe3(vinyl)", "eV": {"ωB97M-V": 1.05, "PBE0-D3(BJ)": 1.15, "r²SCAN-D4": 1.5, "B2GP-PLYP-D3(BJ)": 1.37}, "agreement": "They agree on its sign, and span 0.45 eV (43% of ωB97M-V's).", "of_which_eV": {"zero-point": -0.09, "spin–orbit": 0.0}}, {"dissociative ionisation": "e⁻ + Co(vtms)(CO)2(NO) → Co(CO)2(NO)⁺ + SiMe3(vinyl) + 2 e⁻", "eV": {"ωB97M-V": 8.31, "PBE0-D3(BJ)": 8.72, "r²SCAN-D4": 9.6, "B2GP-PLYP-D3(BJ)": 8.67}, "agreement": "They agree on its sign, and span 1.29 eV (16% of ωB97M-V's).", "of_which_eV": {"zero-point": -0.1, "spin–orbit": 0.0}, "dissociation_energy_of_Co(vtms)(CO)2(NO)⁺_into_these_in_ωB97M-V_eV": 1.47}, {"dissociative ionisation": "e⁻ + Co(vtms)(CO)2(NO) → Co(CO)2(NO) + SiMe3(vinyl)⁺ + 2 e⁻", "eV": {"ωB97M-V": 10.13, "PBE0-D3(BJ)": 10.05, "r²SCAN-D4": 10.27, "B2GP-PLYP-D3(BJ)": 10.52}, "agreement": "They agree on its sign, and span 0.47 eV (5% of ωB97M-V's).", "of_which_eV": {"zero-point": -0.16, "spin–orbit": 0.0}, "dissociation_energy_of_Co(vtms)(CO)2(NO)⁺_into_these_in_ωB97M-V_eV": 3.29}, {"dissociative attachment": "e⁻ + Co(vtms)(CO)2(NO) → Co(CO)2(NO)⁻ + SiMe3(vinyl)", "eV": {"ωB97M-V": -0.51, "PBE0-D3(BJ)": -0.61, "r²SCAN-D4": -0.55, "B2GP-PLYP-D3(BJ)": -0.3}, "agreement": "They agree on its sign, and span 0.31 eV (61% of ωB97M-V's).", "of_which_eV": {"zero-point": -0.09, "spin–orbit": 0.0}, "dissociation_energy_of_Co(vtms)(CO)2(NO)⁻_into_these_in_ωB97M-V_eV": 0.56}, {"ion pair": "e⁻ + Co(vtms)(CO)2(NO) → Co(CO)2(NO)⁻ + SiMe3(vinyl)⁺ + e⁻", "eV": {"ωB97M-V": 8.58, "PBE0-D3(BJ)": 8.29, "r²SCAN-D4": 8.22, "B2GP-PLYP-D3(BJ)": 8.85}, "agreement": "They agree on its sign, and span 0.63 eV (7% of ωB97M-V's).", "of_which_eV": {"zero-point": -0.17, "spin–orbit": 0.0}}]}, {"parts": [{"species": "Co(vtms)(CO)(NO)", "name": "carbonyl(nitrosyl)(vinyltrimethylsilane)cobalt", "spins": {"Co(vtms)(CO)(NO)": "singlet", "Co(vtms)(CO)(NO)⁺": "doublet", "Co(vtms)(CO)(NO)⁻": "doublet"}, "in_ωB97M-V_eV": {"adiabatic ionisation energy, to Co(vtms)(CO)(NO)⁺ (rearranged)": 6.76, "adiabatic electron affinity": 1.01}, "notes": ["Co(vtms)(CO)(NO)⁺ has 1 new Co–C contact at a bonding distance (2.32 Å)."]}, {"species": "CO", "name": "carbon monoxide", "spins": {"CO": "singlet", "CO⁺": "doublet"}, "in_ωB97M-V_eV": {"adiabatic ionisation energy": 14.21}, "notes": ["No form of CO⁻ was found that holds its electron and lies less than 1 eV above CO, in ωB97X-D3(BJ) and without zero-point energy."]}], "thresholds": [{"bond dissociation energy at 0 K": "Co(vtms)(CO)2(NO) → Co(vtms)(CO)(NO) + CO", "eV": {"ωB97M-V": 0.81, "PBE0-D3(BJ)": 1.01, "r²SCAN-D4": 1.42, "B2GP-PLYP-D3(BJ)": 1.3}, "agreement": "They agree on its sign, and span 0.61 eV (75% of ωB97M-V's).", "of_which_eV": {"zero-point": -0.1, "spin–orbit": 0.0}}, {"dissociative ionisation": "e⁻ + Co(vtms)(CO)2(NO) → Co(vtms)(CO)(NO)⁺ (rearranged) + CO + 2 e⁻", "eV": {"ωB97M-V": 7.56, "PBE0-D3(BJ)": 7.92, "r²SCAN-D4": 8.66, "B2GP-PLYP-D3(BJ)": 8.7}, "agreement": "They agree on its sign, and span 1.14 eV (15% of ωB97M-V's).", "of_which_eV": {"zero-point": -0.12, "spin–orbit": 0.0}, "dissociation_energy_of_Co(vtms)(CO)2(NO)⁺_into_these_in_ωB97M-V_eV": 0.72}, {"dissociative ionisation": "e⁻ + Co(vtms)(CO)2(NO) → Co(vtms)(CO)(NO) + CO⁺ + 2 e⁻", "eV": {"ωB97M-V": 15.02, "PBE0-D3(BJ)": 14.99, "r²SCAN-D4": 15.25, "B2GP-PLYP-D3(BJ)": 15.32}, "agreement": "They agree on its sign, and span 0.33 eV (2% of ωB97M-V's).", "of_which_eV": {"zero-point": -0.1, "spin–orbit": 0.0}, "dissociation_energy_of_Co(vtms)(CO)2(NO)⁺_into_these_in_ωB97M-V_eV": 8.18}, {"dissociative attachment": "e⁻ + Co(vtms)(CO)2(NO) → Co(vtms)(CO)(NO)⁻ + CO", "eV": {"ωB97M-V": -0.2, "PBE0-D3(BJ)": -0.07, "r²SCAN-D4": 0.18, "B2GP-PLYP-D3(BJ)": 0.92}, "agreement": "They disagree on its sign, and span 1.12 eV (560% of ωB97M-V's).", "of_which_eV": {"zero-point": -0.17, "spin–orbit": 0.0}, "dissociation_energy_of_Co(vtms)(CO)2(NO)⁻_into_these_in_ωB97M-V_eV": 0.87}, {"ion pair": "e⁻ + Co(vtms)(CO)2(NO) → Co(vtms)(CO)(NO)⁻ + CO⁺ + e⁻", "eV": {"ωB97M-V": 14.01, "PBE0-D3(BJ)": 13.9, "r²SCAN-D4": 14.02, "B2GP-PLYP-D3(BJ)": 14.94}, "agreement": "They agree on its sign, and span 1.04 eV (7% of ωB97M-V's).", "of_which_eV": {"zero-point": -0.17, "spin–orbit": 0.0}}]}, {"parts": [{"species": "Co(vtms)(CO)2", "name": "dicarbonyl(vinyltrimethylsilane)cobalt", "spins": {"Co(vtms)(CO)2": "doublet", "Co(vtms)(CO)2⁺": "triplet", "Co(vtms)(CO)2⁻": "singlet"}, "in_ωB97M-V_eV": {"adiabatic ionisation energy": 6.43, "adiabatic electron affinity": 1.3}}, {"species": "NO", "name": "nitric oxide", "spins": {"NO": "doublet", "NO⁺": "singlet", "NO⁻": "triplet"}, "in_ωB97M-V_eV": {"adiabatic ionisation energy": 9.35, "adiabatic electron affinity": 0.11}}], "thresholds": [{"bond dissociation energy at 0 K": "Co(vtms)(CO)2(NO) → Co(vtms)(CO)2 + NO", "eV": {"ωB97M-V": 1.09, "PBE0-D3(BJ)": 1.32, "r²SCAN-D4": 2.04, "B2GP-PLYP-D3(BJ)": 1.14}, "agreement": "They agree on its sign, and span 0.95 eV (87% of ωB97M-V's).", "of_which_eV": {"zero-point": -0.09, "spin–orbit": -0.01}}, {"dissociative ionisation": "e⁻ + Co(vtms)(CO)2(NO) → Co(vtms)(CO)2⁺ + NO + 2 e⁻", "eV": {"ωB97M-V": 7.52, "PBE0-D3(BJ)": 8.01, "r²SCAN-D4": 9.21, "B2GP-PLYP-D3(BJ)": 7.84}, "agreement": "They agree on its sign, and span 1.69 eV (22% of ωB97M-V's).", "of_which_eV": {"zero-point": -0.13, "spin–orbit": -0.01}, "dissociation_energy_of_Co(vtms)(CO)2(NO)⁺_into_these_in_ωB97M-V_eV": 0.68}, {"dissociative ionisation": "e⁻ + Co(vtms)(CO)2(NO) → Co(vtms)(CO)2 + NO⁺ + 2 e⁻", "eV": {"ωB97M-V": 10.44, "PBE0-D3(BJ)": 10.89, "r²SCAN-D4": 11.63, "B2GP-PLYP-D3(BJ)": 10.48}, "agreement": "They agree on its sign, and span 1.19 eV (11% of ωB97M-V's).", "of_which_eV": {"zero-point": -0.06, "spin–orbit": 0.0}, "dissociation_energy_of_Co(vtms)(CO)2(NO)⁺_into_these_in_ωB97M-V_eV": 3.6}, {"dissociative attachment": "e⁻ + Co(vtms)(CO)2(NO) → Co(vtms)(CO)2⁻ + NO", "eV": {"ωB97M-V": -0.21, "PBE0-D3(BJ)": -0.14, "r²SCAN-D4": 0.11, "B2GP-PLYP-D3(BJ)": -3.05}, "agreement": "They disagree on its sign, and span 3.16 eV (1505% of ωB97M-V's).", "of_which_eV": {"zero-point": -0.13, "spin–orbit": 0.0}, "dissociation_energy_of_Co(vtms)(CO)2(NO)⁻_into_these_in_ωB97M-V_eV": 0.86}, {"dissociative attachment": "e⁻ + Co(vtms)(CO)2(NO) → Co(vtms)(CO)2 + NO⁻", "eV": {"ωB97M-V": 0.98, "PBE0-D3(BJ)": 1.12, "r²SCAN-D4": 1.74, "B2GP-PLYP-D3(BJ)": 1.08}, "agreement": "They agree on its sign, and span 0.76 eV (78% of ωB97M-V's).", "of_which_eV": {"zero-point": -0.13, "spin–orbit": 0.0}, "dissociation_energy_of_Co(vtms)(CO)2(NO)⁻_into_these_in_ωB97M-V_eV": 2.05}, {"ion pair": "e⁻ + Co(vtms)(CO)2(NO) → Co(vtms)(CO)2⁺ + NO⁻ + e⁻", "eV": {"ωB97M-V": 7.41, "PBE0-D3(BJ)": 7.81, "r²SCAN-D4": 8.92, "B2GP-PLYP-D3(BJ)": 7.77}, "agreement": "They agree on its sign, and span 1.51 eV (20% of ωB97M-V's).", "of_which_eV": {"zero-point": -0.16, "spin–orbit": 0.0}}]}], "notes": ["In ωB97M-V the lowest dissociative ionisation here is e⁻ + Co(vtms)(CO)2(NO) → Co(vtms)(CO)2⁺ + NO + 2 e⁻, at 7.52 eV. Another is lower in PBE0-D3(BJ) and r²SCAN-D4.", "In ωB97M-V the lowest dissociative attachment here is e⁻ + Co(vtms)(CO)2(NO) → Co(CO)2(NO)⁻ + SiMe3(vinyl), at -0.51 eV. Another is lower in B2GP-PLYP-D3(BJ)."]}, "structures": [{"species": "Co(vtms)(CO)2(NO)", "spin": "singlet", "⟨S²⟩_in_ωB97M-V": 0.91, "in_ωB97X-D3(BJ)": {"parts": [{"part": "Co", "count": 1, "Hirshfeld_charge_e": 0.04, "Hirshfeld_spin": -1.15}, {"part": "vtms", "count": 1, "distances_Å": {"Co–C": [2.172, 2.179]}, "Hirshfeld_charge_e": 0.05, "Hirshfeld_spin": 0.03}, {"part": "CO", "count": 2, "distances_Å": {"Co–C": 1.832}, "Hirshfeld_charge_e": 0.02, "Hirshfeld_spin": 0.02}, {"part": "NO", "count": 1, "distances_Å": {"Co–N": 1.699}, "Hirshfeld_charge_e": -0.13, "Hirshfeld_spin": 1.07}], "angles_degrees": {"C–Co–C": [102], "C–Co–N": [114], "C–Co–vtms": [104, 105], "N–Co–vtms": [116]}, "zero_point_energy_eV": 4.908, "atoms_Å": "Co 0.000 0.000 0.000; C -0.896 1.958 0.284; C -1.732 1.016 0.846; Si -3.255 0.308 0.002; C -3.298 -1.558 0.121; C -4.729 0.998 0.934; C -3.329 0.876 -1.778; H -1.035 2.288 -0.751; H -0.249 2.590 0.899; H -1.684 0.909 1.937; H -4.279 -1.935 -0.209; H -3.145 -1.893 1.159; H -2.525 -2.026 -0.506; H -4.710 0.691 1.992; H -5.674 0.637 0.497; H -4.740 2.100 0.903; H -2.475 0.521 -2.371; H -4.247 0.485 -2.247; H -3.367 1.975 -1.843; C 1.658 0.736 0.263; O 2.704 1.166 0.389; C -0.096 -1.235 1.349; O -0.158 -2.034 2.158; N -0.233 -0.662 -1.548; O -0.257 -1.244 -2.559"}}, {"species": "Co(vtms)(CO)2(NO)⁺", "spin": "doublet", "⟨S²⟩_in_ωB97M-V": 1.5, "starts_relaxed": {"by the learned potential": 30, "by DFT": 3}, "in_ωB97X-D3(BJ)": {"parts": [{"part": "Co", "count": 1, "Hirshfeld_charge_e": 0.18, "Hirshfeld_spin": 1.73}, {"part": "vtms", "count": 1, "distances_Å": {"Co–C": [2.186, 2.327]}, "Hirshfeld_charge_e": 0.32, "Hirshfeld_spin": 0.05}, {"part": "CO", "count": 1, "distances_Å": {"Co–C": 1.949}, "Hirshfeld_charge_e": 0.17, "Hirshfeld_spin": 0.01}, {"part": "CO", "count": 1, "distances_Å": {"Co–C": 1.995}, "Hirshfeld_charge_e": 0.18, "Hirshfeld_spin": 0.02}, {"part": "NO", "count": 1, "distances_Å": {"Co–N": 1.804}, "Hirshfeld_charge_e": 0.16, "Hirshfeld_spin": -0.8}], "angles_degrees": {"C–Co–C": [98], "C–Co–N": [99, 111], "C–Co–vtms": [101, 104], "N–Co–vtms": [136]}, "zero_point_energy_eV": 4.855, "atoms_Å": "Co 0.000 0.000 0.000; C -0.464 1.236 1.916; C -1.311 0.179 1.740; Si -3.018 0.344 0.899; C -3.633 -1.363 0.486; C -4.133 1.222 2.099; C -2.770 1.376 -0.648; H -0.711 2.232 1.530; H 0.411 1.189 2.576; H -1.076 -0.742 2.295; H -4.626 -1.303 0.013; H -3.741 -1.972 1.398; H -2.970 -1.905 -0.205; H -4.231 0.656 3.038; H -5.140 1.338 1.668; H -3.751 2.225 2.343; H -2.171 0.880 -1.431; H -3.754 1.573 -1.102; H -2.319 2.358 -0.432; C 0.743 1.599 -0.830; O 1.166 2.520 -1.318; C 1.713 -0.759 0.685; O 2.670 -1.147 1.129; N -0.386 -1.248 -1.243; O -0.360 -1.785 -2.242"}}, {"species": "Co(vtms)(CO)2(NO)⁻", "spin": "doublet", "⟨S²⟩_in_ωB97M-V": 1.34, "starts_relaxed": {"by the learned potential": 30, "by DFT": 3}, "in_ωB97X-D3(BJ)": {"parts": [{"part": "Co", "count": 1, "Hirshfeld_charge_e": -0.03, "Hirshfeld_spin": -0.71}, {"part": "vtms", "count": 1, "distances_Å": {"Co–C": [2.039, 2.051]}, "Hirshfeld_charge_e": -0.33, "Hirshfeld_spin": 0.12}, {"part": "CO", "count": 1, "distances_Å": {"Co–C": 1.773}, "Hirshfeld_charge_e": -0.16, "Hirshfeld_spin": 0.09}, {"part": "CO", "count": 1, "distances_Å": {"Co–C": 1.771}, "Hirshfeld_charge_e": -0.14, "Hirshfeld_spin": 0.06}, {"part": "NO", "count": 1, "distances_Å": {"Co–N": 1.852}, "Hirshfeld_charge_e": -0.35, "Hirshfeld_spin": 1.44}], "angles_degrees": {"C–Co–C": [102], "C–Co–N": [106, 120], "C–Co–vtms": [103, 122], "N–Co–vtms": [105]}, "zero_point_energy_eV": 4.846, "atoms_Å": "Co 0.000 0.000 0.000; C -0.865 1.846 -0.048; C -1.677 0.952 0.698; Si -3.197 0.186 -0.025; C -3.251 -1.691 0.030; C -4.700 0.785 0.964; C -3.455 0.722 -1.808; H -1.114 2.081 -1.089; H -0.301 2.634 0.466; H -1.651 1.043 1.792; H -4.247 -2.058 -0.274; H -3.039 -2.069 1.043; H -2.497 -2.115 -0.651; H -4.621 0.474 2.020; H -5.642 0.376 0.561; H -4.766 1.886 0.943; H -2.595 0.427 -2.428; H -4.360 0.244 -2.219; H -3.580 1.815 -1.883; C 1.513 0.688 0.619; O 2.497 1.160 1.008; C -0.080 -1.551 0.852; O -0.089 -2.520 1.482; N -0.177 -0.393 -1.801; O -0.161 -1.357 -2.528"}}], "notes_on_the_results": {"doubts": ["ωB97M-V lies 0.37 eV outside the other functionals' range for e⁻ + Co(vtms)(CO)2(NO) → Co(vtms)(CO)2⁺ + NO⁻ + e⁻ (and over 0.3 eV for 3 more thresholds), so the main value is unsure. In smaller compounds of transition metals where it did so, CCSD(T) usually lay towards the others.", "The double hybrid lies 2.84 eV outside the other functionals' range for e⁻ + Co(vtms)(CO)2(NO) → Co(vtms)(CO)2⁻ + NO (and over 0.6 eV for the vertical electron affinity and 2 more thresholds). Either side may be wrong, as where one determinant describes a species badly.", "In ωB97M-V, Co(vtms)(CO)2(NO) is a mixture of spins (⟨S²⟩ is 0.91, against 0.00 for a pure singlet), and no energy is corrected for that.", "In ωB97M-V, Co(vtms)(CO)2(NO)⁺ is a mixture of spins (⟨S²⟩ is 1.50, against 0.75 for a pure doublet), and no energy is corrected for that.", "In ωB97M-V, Co(vtms)(CO)2(NO)⁻ is a mixture of spins (⟨S²⟩ is 1.34, against 0.75 for a pure doublet), and no energy is corrected for that.", "In ωB97M-V, Co(CO)2(NO) is a mixture of spins (⟨S²⟩ is 1.17, against 0.00 for a pure singlet), and no energy is corrected for that.", "In ωB97M-V, Co(CO)2(NO)⁺ is a mixture of spins (⟨S²⟩ is 1.47, against 0.75 for a pure doublet), and no energy is corrected for that.", "In ωB97M-V, Co(CO)2(NO)⁻ is a mixture of spins (⟨S²⟩ is 1.39, against 0.75 for a pure doublet), and no energy is corrected for that.", "In ωB97M-V, Co(vtms)(CO)(NO) is a mixture of spins (⟨S²⟩ is 1.04, against 0.00 for a pure singlet), and no energy is corrected for that.", "In ωB97M-V, Co(vtms)(CO)(NO)⁺ is a mixture of spins (⟨S²⟩ is 1.53, against 0.75 for a pure doublet), and no energy is corrected for that.", "In ωB97M-V, Co(vtms)(CO)(NO)⁻ is a mixture of spins (⟨S²⟩ is 1.61, against 0.75 for a pure doublet), and no energy is corrected for that.", "In the reference determinant of B2GP-PLYP-D3(BJ), Co(vtms)(CO)2 is a mixture of spins (⟨S²⟩ is 1.32, against 0.75 for a pure doublet), which makes B2GP-PLYP-D3(BJ) less sure.", "In ωB97M-V, Co(vtms)(CO)2(NO)⁺ at the neutral's structure is a mixture of spins (⟨S²⟩ is 1.33, against 0.75 for a pure doublet), and no energy is corrected for that.", "In B2GP-PLYP-D3(BJ), Co(vtms)(CO)2(NO)⁺ at the neutral's structure slid away from the electronic state that it started in.", "In the reference determinant of B2GP-PLYP-D3(BJ), Co(vtms)(CO)2(NO)⁻ at the neutral's structure is a mixture of spins (⟨S²⟩ is 2.49, against 0.75 for a pure doublet), which makes B2GP-PLYP-D3(BJ) less sure.", "In ωB97M-V, Co(vtms)(CO)2(NO) at the anion's structure is a mixture of spins (⟨S²⟩ is 1.09, against 0.00 for a pure singlet), and no energy is corrected for that."]}, "run_times": ["ωB97X-D3(BJ) relaxations of a neutral species, with its vibrations, and its single points in four functionals and with spin–orbit coupling, and its ions at that structure, its Hartree–Fock orbitals and its dipole in small fields, in PySCF, 3 runs (23 to 25 atoms): 2,891 to 4,874 s each on 16 vCPUs (Intel Xeon).", "search over the ions' shapes, conformers and spins, with the learned potential OrbMol-v2, 5 runs (7 to 25 atoms): 20 to 294 s each on 4 vCPUs (AMD EPYC).", "ωB97X-D3(BJ) relaxations of a cation, with its vibrations, and its single points in four functionals and with spin–orbit coupling, in PySCF, 3 runs (23 to 25 atoms): 2,992 to 4,505 s each on 16 vCPUs (AMD EPYC, Intel Xeon).", "ωB97X-D3(BJ) relaxations of an anion, with its vibrations, and its single points in four functionals and with spin–orbit coupling, in PySCF, 3 runs (23 to 25 atoms): 2,176 to 6,173 s each on 16 vCPUs (AMD EPYC, Intel Xeon).", "ωB97X-D3(BJ) relaxations of a neutral species, with its vibrations, and its single points in four functionals and with spin–orbit coupling, and its ions at that structure, its Hartree–Fock orbitals and its dipole in small fields, in PySCF, 2 runs (7 to 18 atoms): 507 to 1,044 s each on 8 vCPUs (AMD EPYC).", "ωB97X-D3(BJ) relaxations of a cation, with its vibrations, and its single points in four functionals and with spin–orbit coupling, in PySCF, 2 runs (7 to 18 atoms): 427 to 1,093 s each on 8 vCPUs (AMD EPYC, Intel Xeon).", "ωB97X-D3(BJ) relaxations of an anion, with its vibrations, and its single points in four functionals and with spin–orbit coupling, in PySCF (7 atoms): 1,281 s on 8 vCPUs (AMD EPYC).", "ωB97X-D3(BJ) relaxations of an anion, in PySCF (18 atoms): 244 s on 8 vCPUs (AMD EPYC).", "ωB97X-D3(BJ) relaxations of a neutral species, with its vibrations, and its single points in four functionals and with spin–orbit coupling, and its ions at that structure, its Hartree–Fock orbitals and its dipole in small fields, in PySCF, 2 runs (2 atoms): 21 to 32 s each on 4 vCPUs (AMD EPYC).", "ωB97X-D3(BJ) relaxations of a cation, with its vibrations, and its single points in four functionals and with spin–orbit coupling, in PySCF, 2 runs (2 atoms): 20 to 26 s each on 4 vCPUs (AMD EPYC).", "ωB97X-D3(BJ) relaxations of an anion, in PySCF (2 atoms): 14 s on 4 vCPUs (AMD EPYC).", "search over shapes, conformers and spins, with the learned potential OrbMol-v2 (23 atoms): 87 s on 4 vCPUs (AMD EPYC).", "ωB97X-D3(BJ) relaxations of an anion, with its vibrations, and its single points in four functionals and with spin–orbit coupling, in PySCF (2 atoms): 55 s on 4 vCPUs (AMD EPYC).", "a repeat of two charges' ωB97M-V single points, for the orbital between them, in PySCF, 3 runs (25 atoms): 467 to 684 s each on 16 vCPUs (AMD EPYC, Intel Xeon)."]}